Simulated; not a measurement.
{"formula": "SrLa2Mn2O7", "space_group": "I4mm", "property": "plasma frequency and Fermi velocity", "method": {"name": "r²SCAN+U (U = 1.7 eV on Mn)", "program": "The DFT code and BoltzTraP2 26.3.1", "known_error": "In our tests on 28 metals, its plasma frequencies missed the measured ones by 13% in the median and were mostly too high, most of all in the magnets Fe and FeSn, at 1.7 and 2.6 times the measured."}, "notes": ["BoltzTraP2 interpolated the bands from 302 irreducible k-points. The sums over the Fermi surface are at 300 K, without spin–orbit coupling. The plasma frequency is Drude's, unscreened. All electrons are taken to have one mean free path λ, which isn't calculated. Correlations that make electrons heavier are left out.", "These figures depend on the U, and this method can leave a real Mott insulator metallic.", "These are the figures of the magnetic order that is given, and can change much with that order.", "The remaining notes are on the crystal's structure and ground state.", "r²SCAN+U can choose the wrong magnetic order, or give one to a crystal that really has none."], "caution": "Some of these results are doubtful; see the notes after them.", "values": {"plasma_frequency_eV": 2.39, "rms_fermi_velocity_1e5_m_per_s": 6.58, "resistivity_times_mean_free_path_1e-16_ohm_m2": 59.3, "lowest_plasma_frequency_eV": 0.2, "highest_plasma_frequency_eV": 2.93, "resistivity_times_mean_free_path_along_best_axis_1e-16_ohm_m2": 39.6, "resistivity_times_mean_free_path_along_worst_axis_1e-16_ohm_m2": null, "spin_polarisation_of_current_percent": 100}, "structure": {"cell": {"a": 3.89, "c": 20.442}, "sites": [["Sr", "2a", 0, 0, 0], ["La", "2a", 0, 0, 0.1788], ["La", "2a", 0, 0, 0.3656], ["Mn", "2a", 0, 0, 0.5843], ["Mn", "2a", 0, 0, 0.7801], ["O", "2a", 0, 0, 0.4773], ["O", "2a", 0, 0, 0.6861], ["O", "2a", 0, 0, 0.8797], ["O", "4b", 0, 0.5, 0.0909], ["O", "4b", 0, 0.5, 0.2803]], "relaxed_in": "r²SCAN+U (U = 1.7 eV on Mn)", "starting_structure": "a calculated one from the Alexandria database"}, "ground_state": {"method": "r²SCAN+U", "program": "dft", "energy_above_hull_meV_per_atom": 13, "magnetic_order": "ferromagnetic", "kind_of_order_is_decided_in_this_method": false}, "notes_on_the_results": {"notes": ["The plasma frequency is 2.93 eV in the ab plane and 0.20 along c, with a root mean square of 2.39.", "The resistivity times λ is 39.6 × 10⁻¹⁶ Ω m² in the ab plane and 5700 along c, with a harmonic mean of 59.3. A product of over 999 isn't given as a value, since it is only rough, and the k-mesh's noise can make it far too low.", "The mean plasma frequency is 2.39 eV for the majority spin and 0.00 eV for the minority spin, which add in squares. In these sums the two spins have 0.07 and 0.00 states per eV and atom. With one relaxation time, the current's spin polarisation is 100%, in favour of the majority spin.", "A plasma frequency under 0.2 eV may be mostly the k-mesh's noise.", "The remaining notes are on the crystal's structure and ground state.", "Another structure of this formula, one built by analogy with a form of SrLa₂Al₂O₇, in space group I4/mmm, lies 8 meV per atom below the crystal.", "The magnetic order is undecided, since the lowest states are too close to rank with confidence.", "The Mn ions lie on a symmetry axis and, by a rough count from the net moment, may have their d level partly filled, and no run started from a Jahn–Teller distortion that alternates from ion to ion. So r²SCAN+U could have missed a gap that needs such a distortion, or an order of the orbitals or charges.", "The crystal comes out as a metal with its U, which suits insulators: a U favours moments, and an order of charges or orbitals that would open a gap can be missed."]}, "run_times": {"this_property": ["r²SCAN+U single point with band energies, 5 runs (12 atoms, 800 k-points, spin-polarised): from 23 s (bands at 65 k-points) to 63 s (bands at 320 k-points) on 16 vCPUs (AMD EPYC), summing to 3.8 min.", "BoltzTraP2, band interpolation and Boltzmann transport, 3 runs (12 atoms, 3 bands): from 5 s (157 irreducible k-points) to 6 s (302 irreducible k-points) on 4 vCPUs (AMD EPYC), summing to 17 s.", "Together these used 62 vCPU-minutes."]}}